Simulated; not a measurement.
{"formula": "Rb3Li2MgF9", "space_group": "P-3m1", "property": "magnetic ground state among collinear orders", "method": {"name": "r²SCAN", "program": "dft", "known_error": "On oxides and halides that come out as metals without a U in our tests, it told rightly whether a magnet has a net moment or is an antiferromagnet in 25 of 44, and gave moments to 32 of 38 that have no magnetic order. Its competing phases and elements may have used any of our builds. Put on one zero, their energies agreed within 0.13 meV per atom in nine of ten, but about one magnetic run in fifty ended in another state."}, "notes": ["The moments are spins alone, and a site's is that within a sphere whose radius is about 0.4 of its atom's shortest bond.", "A label such as F1 counts that element's sites, in the structure's order.", "r²SCAN can give a metal moments that are too large, or that the real one lacks, and can choose the wrong order."], "caution": "Some of these results are doubtful; see the notes after them.", "structure": {"cell": {"a": 5.702, "c": 7.329}, "sites": [["Rb", "1a", 0, 0, 0], ["Rb", "2d", "1/3", "2/3", 0.3272], ["Li", "2d", "1/3", "2/3", 0.7946], ["Mg", "1b", 0, 0, 0.5], ["F", "3e", 0.5, 0, 0], ["F", "6i", 0.1635, 0.8365, 0.6584]], "relaxed_in": "r²SCAN", "starting_structure": "a calculated one from the Alexandria database"}, "values": {"magnetic_order": "ferromagnetic", "kind_of_order_is_decided_in_this_method": true, "net_moment_μB_per_formula_unit": 2.0, "magnetisation_T": 0.11, "site_moments_μB": {"F1": 0.41, "F2": 0.13}, "spin_polarisation_at_fermi_level_percent": -100, "whole_band_gap_of_the_insulating_spin_eV": 9.14, "list_of_orders": [{"order": "parallel spins", "energy_meV_per_magnetic_atom": 0}, {"order": "spins opposed in none of the F1–F1 pairs at 2.85 Å and all at 7.33 Å", "energy_meV_per_magnetic_atom": 11.8}, {"order": "spins opposed in 1/3 of the F1–F1 pairs at 2.85 Å and all at 7.33 Å", "energy_meV_per_magnetic_atom": 49}, {"order": "spins opposed in 1/3 of the F1–F1 pairs at 2.85 Å and none at 7.33 Å", "energy_meV_per_magnetic_atom": 49}]}, "ground_state": {"method": "r²SCAN", "program": "dft", "energy_above_hull_meV_per_atom": 79}, "notes_on_the_results": {"notes": ["By their coarse meshes of k-points, the list's energies can be several meV off.", "The polarisation is averaged over about 0.1 eV, and is negative since it favours the minority spin.", "This is the lowest state found from nine collinear starts. The list's distances and energies, per magnetic atom, are from rougher runs with fewer k-points, on the structure relaxed from parallel spins. With the two compared states relaxed and with the full k-points, the best other state lies 11.6 meV per magnetic atom higher. The list leaves out further states, from +64 up. The atoms that count as magnetic here are 1/3 of the F.", "The ground state's Fermi level lies about 0.3 eV below a gap of about 8.6 eV, with 2 holes between them for every 15 atoms. It is a half-metal, with its gap in the majority spin. The crystal's carriers and moments are those of holes in its anions' p bands. A functional without exact exchange spreads such holes too far, and so can a hybrid on the same symmetric structure. A real crystal would probably trap them, on single anions or in bonds between two, and not be a magnetic metal."]}}